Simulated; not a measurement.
{"formula": "Eu5In2Sb6", "space_group": "Pbam", "property": "Bader charges", "method": {"name": "r²SCAN+rVV10, with Bader's analysis of the density", "program": "our DFT code", "known_error": "In our tests on over 100 crystals, our DFT code's and VASP's mean charges of an element differed by 0.01 e in the median, and by about 0.3 e at most, in perchlorates, where our DFT code's match a calculation with all the electrons."}, "notes": ["Sites are numbered by element in the order of the structure's list, and are given only where an element's atoms differ by 0.05 e or more.", "A Bader charge is not an oxidation state: in a salt it's usually smaller, and in an alloy it also counts how the atoms share the space.", "Our own script averages the atoms' charges, and gives any maximum of the density on a bond between two like atoms of a non-metal or metalloid to those atoms.", "Electrons between the atoms, as in an electride, count as an atom's unless the density has a maximum there.", "The values leave out spin–orbit coupling.", "The remaining notes are on the crystal's structure and ground state.", "r²SCAN can make the volume of a compound of divalent Eu 5% too small."], "caution": "The crystal's structure or ground state is in some doubt; see the notes after the results.", "values": {"mean_charges_e": {"Eu": 1.33, "In": 0.29, "Sb": -1.2}, "charges_of_unlike_sites_e": {"Sb1": -1.04, "Sb2": -1.12, "Sb3": -1.45}, "mean_basin_volumes_Å3": {"Eu": 22.0, "In": 25.5, "Sb": 41.5}}, "structure": {"cell": {"a": 12.256, "b": 14.623, "c": 4.574}, "sites": [["Eu", "2a", 0, 0, 0], ["Eu", "4g", 0.0846, 0.2484, 0], ["Eu", "4g", 0.1683, 0.5196, 0], ["In", "4h", 0.1679, 0.7168, 0.5], ["Sb", "4g", 0.1685, 0.8314, 0], ["Sb", "4h", 0.0287, 0.4006, 0.5], ["Sb", "4h", 0.1525, 0.0923, 0.5]], "relaxed_in": "r²SCAN+rVV10", "starting_structure": "a measured one from the Crystallography Open Database"}, "ground_state": {"method": "r²SCAN+rVV10", "program": "our DFT code", "energy_above_hull_meV_per_atom": 0, "magnetic_order": "ferromagnetic", "kind_of_order_is_decided_in_this_method": false}, "notes_on_the_results": {"notes": ["The remaining notes are on the crystal's structure and ground state.", "The magnetic order is undecided, since the lowest states are too close to rank with confidence.", "r²SCAN puts europium's filled 4f states too high, which often closes a gap, and then makes its magnetic order unreliable. In that functional the crystal's electrons nearly fill whole bands, so the real one may well be a semiconductor.", "Spin–orbit coupling takes the ground state's density of states at the Fermi level from 0.24 to 0.62 per eV per atom. So large a change may come from a sharp peak, and is then unreliable.", "r²SCAN+rVV10 can choose the wrong magnetic order in a metal."]}, "run_times": {"this_property": ["Our DFT code, r²SCAN+rVV10 single point with Bader charges (26 atoms, 126 k-points, spin-polarised): 8.3 min on 16 vCPUs (Intel Xeon)."]}}